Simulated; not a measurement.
{"formula": "InSbSe3", "space_group": "Cmc2_1", "property": "large polarons", "method": {"name": "r²SCAN+rVV10, by Fröhlich's model and Feynman's solution of it, from the band masses, the Born charges and the vibrations at Γ, with the response to a field in r²SCAN", "program": "dft", "known_error": "In our tests on six simple semiconductors and halides, the electrons' coupling lay within 20% of the value that follows from measurements in five (listed by Devreese, arXiv:cond-mat/0004497) and was half of it in CuCl (whose measured phonon we took from memory), and holes, edges of d or f bands and compounds of Pb, Bi or Po weren't tested."}, "notes": ["Spin–orbit coupling is left out. Where an edge is made of the levels of In or Sb or Se, other than s levels, it can change that carrier's mass severalfold, and the other values change with the mass.", "Masses are in electron masses, at the polar phonons' energy from each band edge, and α is the Fröhlich coupling. The model leaves out short-range forces, which can trap a carrier whatever its α.", "Here k is in the reciprocal vectors of the cell that is given."], "caution": "Some of these results are doubtful; see the notes after them.", "values": {"electron_frohlich_coupling": 0.618, "electron_polaron_binding_meV": 13, "electron_polaron_mass_m_e": 0.3, "hole_frohlich_coupling": 0.793, "hole_polaron_binding_meV": 17, "hole_polaron_mass_m_e": 0.51, "mean_longitudinal_polar_phonon_meV": 21}, "structure": {"cell": {"a": 3.953, "b": 19.818, "c": 6.822}, "sites": [["In", "4a", 0, 0.1587, 0], ["Sb", "4a", 0, 0.3515, 0.0042], ["Se", "4a", 0, 0.0749, 0.6716], ["Se", "4a", 0, 0.2541, 0.3499], ["Se", "4a", 0, 0.4169, 0.6603]], "relaxed_in": "r²SCAN+rVV10", "starting_structure": "a calculated one from the Alexandria database"}, "ground_state": {"method": "r²SCAN+rVV10", "program": "dft", "energy_above_hull_meV_per_atom": 22, "magnetic_order": "none"}, "notes_on_the_results": {"notes": ["ε∞ is 11.84 and ε₀ is 27.7, and 1/ε∞ − 1/ε₀, as a mean over directions, is 0.0456. The longitudinal polar modes that screen most lie between 14 and 27 meV.", "Electrons, at a point near k = (0, 0.33, 0): the conductivity mass is 0.27, and α uses ⟨√m⟩² = 0.28. Summed over the polar modes, α is 0.62, and with a mean phonon of 21 meV the length √(ħ/2mω) is 25.6 Å. The polaron is bound by 13.1 meV, and its mass is 0.30.", "Holes, at a point near k = (0.2, 1, 0): the conductivity mass is 0.44, and α uses ⟨√m⟩² = 0.48. Summed over the polar modes, α is 0.79, and with a mean phonon of 21 meV the length √(ħ/2mω) is 19.6 Å. The polaron is bound by 16.7 meV, and its mass is 0.51. With the band's anisotropy, the coupling is taken to add to the polaron's mass as α = 0.90 would in a round band. By direction and band, the masses run from about 0.33 to 1.2 or more, so one mass stands for them only roughly.", "In this method a strain lowers the structure's energy, so it is mechanically unstable, and these values are for it undistorted.", "With so narrow a calculated gap, ε∞ and a light band's mass can be far off, and the polarons' values with them.", "The remaining notes are on the crystal's structure and ground state.", "The crystal lies 22 meV per atom above another structure of this formula, one from the Materials Project in space group Pnma.", "In r²SCAN+rVV10, a gap as narrow as this crystal's is often half the real one, or less."]}, "run_times": {"this_property": ["r²SCAN+rVV10 finite-difference Γ-point phonons with their ground state (10 atoms, 135 k-points): 2.5 min on 16 vCPUs (AMD EPYC).", "r²SCAN DFPT permittivity and Born charges with their ground state (10 atoms, 135 k-points, further k-points of its own for the field's response): 67 s on 16 vCPUs (AMD EPYC).", "r²SCAN+rVV10 single point with band energies, 2 runs (10 atoms, 135 k-points): 16 s (bands at 99 k-points) and 17 s (bands at 98 k-points) on 16 vCPUs (AMD EPYC).", "r²SCAN+rVV10 single point with band energies (10 atoms, 135 k-points, bands at 1 k-point): 21 s on 4 vCPUs (AMD EPYC).", "Together these used 68 vCPU-minutes."]}}